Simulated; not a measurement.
{"material": "amorphous Ge₃₅Sb₂₄Te₂₉S₁₂", "family": "infrared chalcogenide glasses", "design": {"base": "Ge", "second": "Te", "second_percent": 29, "third": "S", "third_percent": 12, "fourth": "Sb", "fourth_percent": 24}, "nominal_atomic_percent": {"Ge": 35.0, "S": 12.0, "Sb": 24.0, "Te": 29.0}, "method": "One cell of this glass, which learned potentials quenched from the melt and DFT then relaxed. One cell's values scatter about the glass's. The melts were cooled under a load, which was chosen to bring six trial glasses near their measured densities. So fast a quench leaves more disorder than a real glass has, and the composition may really crystallise or unmix. VASP then calculated the cells in r²SCAN+rVV10 at one k-point, without spin. A cell counts as relaxed if no force is over 0.15 eV/Å. A learned potential proposes how the ions follow a strain or a field, and directions in which it slides are pinned. That can leave one cell's modulus a fifth too high. The moduli are Voigt's averages, an upper bound. Neighbours are counted within 0.4 Å of the sum of their covalent radii but not across four-membered rings, and their means are over the atoms. The mean bond length averages each kind of bond's median. The formation energy is from the elements' crystals and molecules, whose runs had their own cutoff and k-meshes, with no correction. The electrons' responses are plain r²SCAN's. The spectrum is of independent electrons on a finer mesh, with the empty bands raised by HSE06's shift. Tauc's line is fitted where α is 100,000 to 400,000 per cm. The index is at 1550 nm, from that spectrum alone. The index leaves out the defects' absorption, below the Tauc gap or under 0.25 eV in r²SCAN. A nearly gapless cell's index can be a fifth from the others'.", "check_against_measurements": {"summary": "Against measurements on chalcogenide films and glasses, this method's mean error, and its root-mean-square error in a change, were: density 3% low and 4% (32 cases, and 1 with no value); Young's modulus 14% low and 20% (32 cases); index 7% high and 11% (18 cases); dielectric constant κ 4% high and 24% (8 cases, and 2 with no value); Tauc gap 22% low and 29% (27 cases). Over amorphous materials of all sorts, they were 1% high and 2% for 50 bond lengths, and 1% high and 13% for 53 coordination numbers. Between like materials the Tauc gap did no better than predicting no change. There were too few cases to judge dielectric constant κ. No formation energy or thermal conductivity was compared.", "properties": {"density": {"bar": "met", "least_change_taken_as_resolved": "10%"}, "Young's modulus": {"bar": "missed, with an error in a change of 20%, against a bar of 13% and 44% for predicting no change", "least_change_taken_as_resolved": "22%"}, "refractive index": {"bar": "missed, with an error in a change of 11%, against a bar of 3.5% and 22% for predicting no change", "least_change_taken_as_resolved": "13%"}, "mean bond length": {"bar": "missed, with an error in a change of 2.7% among films, against a bar of 2% and 22% for predicting no change", "least_change_taken_as_resolved": "4%"}, "mean coordination number": {"bar": "missed, with an error in a change of 13% (15% among films), against a bar of 10% and 69% for predicting no change", "least_change_taken_as_resolved": "17%"}}, "failed": {"Tauc gap, between like materials": "an error in a change of 29%, against a bar of 9% and 24% for predicting no change"}}, "atoms_in_the_cell": {"Ge": 35, "S": 12, "Sb": 24, "Te": 29}, "density_g_per_cm3": 5.359, "youngs_modulus_gpa": 30.748, "mean_coordination": 2.98, "mean_bond_length_angstrom": 2.663, "formation_energy_ev_per_atom": 0.024, "bulk_modulus_gpa": 22.333, "shear_modulus_gpa": 12.1, "failures": [], "structure_from_the_learned_potential": {"cubic_cell_side_angstrom": 14.319, "positions_angstrom": {"Ge": [[12.387, 1.183, 1.973], [6.111, 7.098, 3.922], [1.395, 1.035, 4.578], [11.982, 11.12, 7.434], [13.522, 6.502, 2.701], [0.671, 3.404, 4.747], [5.033, 11.165, 5.87], [11.717, 0.535, 12.307], [1.729, 6.803, 3.038], [12.165, 10.104, 11.796], [5.56, 1.816, 2.145], [13.941, 8.573, 5.646], [11.496, 5.184, 5.834], [1.804, 10.034, 7.813], [3.452, 9.218, 6.184], [0.978, 13.355, 8.925], [12.936, 1.108, 7.122], [7.428, 10.723, 5.144], [12.715, 5.514, 11.917], [9.767, 1.462, 4.891], [11.022, 0.051, 8.38], [6.89, 4.918, 7.104], [13.178, 3.439, 6.454], [11.854, 4.213, 9.983], [1.725, 8.9, 4.34], [1.105, 10.035, 0.509], [6.7, 4.871, 10.271], [9.518, 5.015, 9.482], [8.541, 12.505, 6.508], [0.529, 2.551, 10.684], [5.938, 10.929, 8.272], [12.661, 13.524, 0.017], [4.371, 12.005, 9.795], [8.678, 3.59, 3.969], [10.351, 11.789, 12.465]], "S": [[13.432, 6.364, 5.157], [10.776, 12.936, 6.369], [10.637, 12.497, 0.313], [10.193, 0.43, 2.747], [6.776, 4.592, 4.732], [10.314, 5.223, 3.859], [4.773, 1.945, 14.268], [9.753, 13.888, 11.643], [0.706, 1.169, 8.033], [14.242, 8.716, 7.878], [4.039, 14.06, 8.854], [12.413, 1.913, 10.462]], "Sb": [[3.934, 6.787, 1.395], [2.679, 5.13, 4.928], [6.617, 10.068, 1.175], [7.218, 1.381, 8.72], [2.56, 3.052, 0.458], [2.212, 10.559, 10.379], [3.301, 13.468, 5.584], [3.968, 13.06, 14.243], [8.117, 12.26, 9.085], [9.871, 8.248, 3.234], [0.606, 10.986, 3.046], [4.873, 7.088, 7.064], [4.144, 0.986, 11.049], [3.886, 8.187, 10.899], [4.091, 4.16, 2.648], [6.228, 8.482, 9.21], [0.894, 12.09, 6.432], [2.75, 6.415, 8.891], [8.901, 0.781, 0.616], [11.757, 8.917, 0.017], [0.036, 7.632, 14.215], [4.052, 4.161, 10.126], [8.997, 7.638, 11.425], [3.066, 12.413, 2.852]], "Te": [[6.305, 13.086, 1.515], [3.085, 5.519, 13.301], [13.295, 0.052, 4.704], [1.585, 0.257, 11.938], [10.6, 6.751, 7.744], [7.781, 3.343, 1.447], [8.816, 10.964, 2.858], [9.155, 3.149, 7.575], [8.178, 10.199, 12.543], [14.107, 11.592, 13.055], [5.72, 12.937, 11.909], [6.799, 6.278, 12.488], [13.895, 3.846, 2.419], [12.77, 12.775, 9.73], [7.589, 7.186, 1.607], [14.115, 3.741, 13.141], [4.714, 9.663, 3.199], [7.382, 0.269, 5.369], [1.57, 0.49, 2.008], [14.276, 7.518, 11.357], [13.977, 4.811, 8.517], [7.466, 2.516, 11.289], [11.882, 9.916, 4.843], [4.984, 2.977, 7.63], [8.07, 8.182, 5.593], [9.874, 10.057, 8.806], [3.563, 10.205, 13.833], [10.717, 6.409, 13.502], [11.018, 2.48, 13.995]]}}, "structure_relaxed_by_dft": {"cubic_cell_side_angstrom": 14.357, "positions_angstrom": {"Ge": [[12.483, 1.31, 2.031], [6.182, 6.754, 3.916], [1.376, 1.039, 4.656], [11.989, 11.178, 7.389], [13.425, 6.556, 2.787], [0.71, 3.428, 4.826], [4.943, 11.222, 5.944], [11.798, 0.572, 12.465], [1.562, 6.897, 3.228], [12.207, 10.096, 11.85], [5.39, 1.623, 2.221], [13.839, 8.68, 5.684], [11.511, 5.186, 5.896], [1.76, 10.077, 7.837], [3.396, 9.228, 6.204], [0.939, 13.351, 8.848], [12.905, 1.107, 7.093], [7.341, 10.652, 5.085], [12.767, 5.5, 12.023], [9.838, 1.338, 4.97], [10.967, 0.037, 8.357], [7.024, 4.923, 7.125], [13.22, 3.471, 6.519], [11.85, 4.107, 10.142], [1.62, 9.023, 4.44], [1.181, 10.221, 0.468], [6.557, 4.878, 10.174], [9.448, 4.793, 9.646], [8.497, 12.48, 6.424], [0.543, 2.614, 10.833], [5.881, 11.024, 8.283], [12.846, 13.556, 0.092], [4.378, 12.192, 9.873], [8.809, 3.457, 3.992], [10.481, 11.826, 12.606]], "S": [[13.395, 6.458, 5.234], [10.718, 12.987, 6.308], [10.801, 12.525, 0.413], [10.33, 0.42, 2.788], [6.916, 4.424, 4.749], [10.379, 5.168, 3.89], [4.879, 1.849, 14.298], [9.877, 13.887, 11.732], [0.64, 1.118, 7.981], [14.096, 8.906, 7.913], [3.989, 14.283, 9.03], [12.498, 1.818, 10.588]], "Sb": [[3.42, 7.222, 1.311], [2.733, 5.169, 4.905], [6.674, 9.593, 1.1], [7.015, 1.343, 8.569], [2.837, 3.278, 0.291], [2.226, 10.651, 10.423], [3.348, 13.54, 5.605], [4.082, 13.114, 14.223], [8.167, 12.23, 9.044], [9.954, 8.194, 3.353], [0.592, 11.131, 3.107], [4.85, 7.078, 6.976], [4.236, 1.178, 11.221], [3.866, 8.263, 10.81], [4.328, 4.686, 2.511], [6.204, 8.538, 9.116], [0.916, 12.133, 6.348], [2.7, 6.515, 8.787], [8.979, 0.7, 0.654], [11.826, 9.019, 0.089], [0.108, 7.776, 14.31], [3.851, 4.208, 10.224], [9.149, 7.62, 11.406], [3.058, 12.554, 2.869]], "Te": [[6.285, 13.335, 1.75], [3.677, 5.352, 12.941], [13.284, 0.034, 4.626], [1.665, 0.431, 12.167], [10.512, 6.598, 7.838], [7.76, 3.152, 1.55], [8.749, 10.819, 2.769], [9.125, 3.054, 7.61], [8.335, 10.136, 12.616], [14.152, 11.669, 12.991], [5.881, 13.041, 11.952], [6.804, 6.384, 12.402], [13.843, 3.893, 2.56], [12.748, 12.773, 9.611], [7.643, 6.925, 1.558], [14.244, 3.807, 13.291], [4.66, 9.161, 3.081], [7.377, 0.251, 5.291], [1.8, 0.655, 2.068], [14.325, 7.541, 11.468], [13.993, 4.729, 8.672], [7.429, 2.512, 11.159], [11.848, 10.06, 4.679], [5.011, 3.038, 7.45], [8.07, 8.149, 5.617], [9.892, 10.044, 8.721], [3.659, 10.336, 13.698], [10.792, 6.488, 13.603], [10.961, 2.525, 14.046]]}}, "run_times": ["melt and quench on a learned NEP in LAMMPS, and an anneal on PET-MAD-S 1.6, 6 runs (100 atoms): 1,374 to 1,559 s each on 4 vCPUs (AMD EPYC).", "r²SCAN+rVV10 relaxation in VASP, 6 runs (100 atoms): 530 to 964 s each on 16 vCPUs (AMD EPYC, Intel Xeon).", "r²SCAN response to a field in VASP, 4 runs (100 atoms): 1,562 to 4,018 s each on 16 vCPUs (AMD EPYC, Intel Xeon).", "r²SCAN+rVV10 force constants in VASP, 4 runs (100 atoms): 652 to 1,022 s each on 16 vCPUs (AMD EPYC).", "r²SCAN+rVV10 elastic constants in VASP, 6 runs (100 atoms): 832 to 1,466 s each on 16 vCPUs (AMD EPYC, Intel Xeon).", "HSE06 levels in VASP, 4 runs (100 atoms): 146 to 230 s each on 16 vCPUs (AMD EPYC, Intel Xeon).", "r²SCAN optical spectrum in VASP, 4 runs (100 atoms): 498 to 635 s each on 16 vCPUs (AMD EPYC, Intel Xeon)."]}